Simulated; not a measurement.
{"formula": "SrAm2Ti2O7", "space_group": "I4/mmm", "property": "Bader charges", "method": {"name": "r²SCAN+U (U = 1.4 eV on Ti), with Bader's analysis of the density", "program": "our DFT code", "known_error": "In our tests on over 100 crystals, our DFT code's and VASP's mean charges of an element differed by 0.01 e in the median, and by about 0.3 e at most, in perchlorates, where our DFT code's match a calculation with all the electrons."}, "notes": ["A Bader charge is not an oxidation state: in a salt it's usually smaller, and in an alloy it also counts how the atoms share the space.", "Our own script averages the atoms' charges, and gives any maximum of the density on a bond between two like atoms of a non-metal or metalloid to those atoms.", "Electrons between the atoms, as in an electride, count as an atom's unless the density has a maximum there.", "The values leave out spin–orbit coupling.", "The remaining notes are on the crystal's structure and ground state.", "Nearly all the compounds of Am from which the hull is built are copies of like elements' compounds, so a missing competing phase is likelier than usual.", "A partly filled 5f shell has several states in r²SCAN, and a calculation can end in one that is up to 0.1 eV per atom above the lowest, with another gap and another ranking of the magnetic orders. In our tests against measurement, r²SCAN bound trivalent americium too weakly, by about 0.8 eV for each Am atom, and tetravalent by 0.4. So it can make americium divalent where it really isn't.", "The ground state's moments on americium are the spins alone, without the orbital moments that spin–orbit coupling brings. In trivalent americium, the usual kind, the orbital moment cancels the spin, so americium may really have no moment.", "r²SCAN puts the filled 5f levels of americium too high and the empty ones too low, which can close a gap.", "r²SCAN+U can choose the wrong magnetic order, or give one to a crystal that really has none."], "caution": "The crystal's structure or ground state is in some doubt; see the notes after the results.", "structure": {"cell": {"a": 3.919, "c": 20.02}, "sites": [["Sr", "2a", 0, 0, 0], ["Am", "4e", 0, 0, 0.1833], ["Ti", "4e", 0, 0, 0.4009], ["O", "2b", 0, 0, 0.5], ["O", "4e", 0, 0, 0.302], ["O", "8g", 0, 0.5, 0.0991]], "relaxed_in": "r²SCAN+U (U = 1.4 eV on Ti)", "starting_structure": "a guess, made by putting other elements into another crystal's structure, with its cell estimated from like compounds, by learned potentials and a fit to DFT's volumes"}, "values": {"mean_charges_e": {"Sr": 1.62, "Am": 1.68, "Ti": 2.28, "O": -1.36}, "mean_basin_volumes_Å3": {"Sr": 15.7, "Am": 19.2, "Ti": 6.8, "O": 12.3}}, "ground_state": {"method": "r²SCAN+U", "program": "our DFT code", "energy_above_hull_meV_per_atom": 0, "magnetic_order": "antiferromagnetic"}, "notes_on_the_results": {"notes": ["The remaining notes are on the crystal's structure and ground state.", "The crystal comes out as a metal with its U, which suits insulators: a U favours moments, and an order of charges or orbitals that would open a gap can be missed.", "Spin–orbit coupling takes the ground state's density of states at the Fermi level from 0.14 to 0.35 per eV per atom."]}, "run_times": {"this_property": ["Our DFT code, r²SCAN+U single point with Bader charges (24 atoms, 400 k-points, spin-polarised): 2.5 min on 16 vCPUs (Intel Xeon)."]}}